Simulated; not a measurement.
{"formula": "Li3Sc2PaS6", "space_group": "C2/m", "property": "altermagnetism and spin splitting", "method": {"name": "r²SCAN", "program": "dft", "known_error": "Its classing of a given order agreed with a second analysis for all 137 antiferromagnets in our tests, so it is as sure as the calculated order and structure."}, "notes": ["The values leave out spin–orbit coupling.", "The remaining notes are on the crystal's structure and ground state.", "Few compounds of Pa have been made, so a missing competing phase is likelier than usual.", "A partly filled 5f shell has several states in r²SCAN, and a calculation can end in one that is up to 0.1 eV per atom above the lowest, with another gap and another ranking of the magnetic orders.", "The moments on protactinium are the spins alone, without the orbital moment, which opposes the spin and is usually as large or larger. The real moments on protactinium, and their order, may be quite different, or they may vanish.", "r²SCAN puts the filled 5f levels of protactinium too high and the empty ones too low, which can close a gap.", "r²SCAN can give a metal moments that are too large, or that the real one lacks, and can choose the wrong order."], "structure": {"cell": {"a": 6.53, "b": 11.311, "c": 6.522, "beta": 109.42}, "sites": [["Li", "2a", 0, 0, 0], ["Li", "4g", 0, 0.3306, 0], ["Sc", "4h", 0, 0.1664, 0.5], ["Pa", "2d", 0, 0.5, 0.5], ["S", "4i", 0.2376, 0, 0.7484], ["S", "8j", 0.2452, 0.1726, 0.253]], "relaxed_in": "r²SCAN", "starting_structure": "a calculated one from the Alexandria database"}, "values": {"is_altermagnet": false, "largest_spin_moment_within_a_sphere_μB": 0.92}, "ground_state": {"method": "r²SCAN", "program": "dft", "energy_above_hull_meV_per_atom": 41, "magnetic_order": "antiferromagnetic"}, "notes_on_the_results": {"notes": ["In the calculated order, spins are opposed in 1/4 of the Pa–Pa pairs at 6.53 Å and in all at 7.54 Å. The real crystal's pattern can be another.", "It isn't an altermagnet, since a translation takes one spin's atoms to the other's, which makes the two spins' bands the same at every k-point. None of the orders that were searched is one."]}}